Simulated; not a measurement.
{"formula": "KCdSb", "space_group": "P4/nmm", "property": "point defect", "of": {"defect": "Sb on Cd's site"}, "method": {"name": "HSE06 supercell at one k-point, with the atoms held where r²SCAN+rVV10 left them after a search in PBEsol, and corrected for its size", "program": "VASP 6.6.1, with our DFT code for the band gap and the permittivities, and pydefect 0.10.1 for the correction", "known_error": "This sort of defect wasn't checked systematically, but donors' levels deeper than 0.1 eV were 0.3 eV from measured ones on average, and anion vacancies' 0.5 eV; those tests had no host whose gap r²SCAN closes."}, "notes": ["Charges from +3 to +1 were calculated, in a supercell of 48 atoms whose images lie 12.6 Å apart. There, at one mean-value k-point, away from Γ, VASP relaxed eight defect structures with PBEsol, and then, with r²SCAN+rVV10, the best at each charge that the defect held. A relaxation stops, often at its first step in the second functional, once it is predicted to gain under 4 meV more in the first or 8 meV in the second, and that gain is counted. One that runs out of steps may have up to 50 meV left. The size correction (after Kumagai and Oba) uses a static permittivity of 9.7 to 19.0 by axis, from our DFT code's perturbation theory with r²SCAN. That functional gives this crystal a direct gap of only 0.08 eV, so the permittivity is a rough one, from a coarse k-mesh that avoids the points of high symmetry.", "A shallow level's depth isn't the hybrid's own, since the model takes its mass and permittivity from the study in r²SCAN.", "The remaining notes are on the crystal's structure and ground state.", "A real form can lie above another if it is made at high pressure or temperature. DFT can also misrank two forms, as r²SCAN puts rutile above anatase, and hcp Co above bcc."], "caution": "Some of these results are doubtful; see the notes after them.", "structure": {"origin_choice": 2, "cell": {"a": 4.786, "c": 8.218}, "sites": [["K", "2c", 0.25, 0.25, 0.3431], ["Cd", "2a", 0.75, 0.25, 0], ["Sb", "2c", 0.25, 0.25, 0.7877]], "relaxed_in": "r²SCAN+rVV10", "starting_structure": "a calculated one from the Materials Project"}, "values": {"host_band_gap_eV": 0.37, "stable_charges": [1, 0], "further_charges_may_be_stable": true, "transition_levels": [{"charges": "+1/0", "above_valence_band_eV": 0.36, "below_conduction_band_eV": 0.01, "kind": "shallow donor"}]}, "ground_state": {"method": "r²SCAN+rVV10", "program": "our DFT code", "energy_above_hull_meV_per_atom": 6, "magnetic_order": "none"}, "notes_on_the_results": {"notes": ["VASP then ran HSE06 on one of the defect's structures and on the perfect cell, with the atoms held. Those are the states that were stable in r²SCAN or might become so, and the hybrid hasn't tested any other charge. The valence-band top is the perfect cell's highest level, moved by r²SCAN's step from its k-point to the true top, and the gap of 0.4 eV is HSE06's by our DFT code. Spin–orbit coupling is left out, and may narrow that gap by up to a few tenths of an eV.", "As the Fermi level rises through the gap, the defect's charge goes from +1 to 0. (+1/0) is shallow: no supercell had that charge, and a hydrogen-like model with a calculated band mass of 0.19 free-electron masses binds it by roughly 0.011 eV. No negative state was found to be stable in the gap.", "Counting from the valence-band top, the study from r²SCAN+rVV10's energies, in the same gap, has (+1/0) shallow, about 0.011 eV from the conduction-band bottom by a hydrogen-like model.", "At a charge of +1, it has 4 Sb at 3.02 Å and 4 Cd at 3.48 Å, where Cd had 4 Sb at 2.96 Å and 4 Cd at 3.38 Å.", "No run was made at a charge of 0, so a deeper state there isn't ruled out. No run was made at a negative charge, since the search stops where PBEsol shows no level of the defect's own for more electrons, so such a state isn't ruled out.", "With so narrow a gap in r²SCAN the bands are far from parabolic, so the band mass is rough, and so is a shallow level's depth. Only the nearest neighbours are listed, so longer bonds may be left out.", "In r²SCAN+rVV10 the crystal's bands meet or nearly do, so its step to the valence-band top is rough.", "The remaining notes are on the crystal's structure and ground state.", "The crystal lies 6 meV per atom above another structure of this formula, one built by analogy with a form of NaCdSb, in space group Pnma.", "In r²SCAN+rVV10, a gap as narrow as this crystal's is often half the real one, or less."]}, "run_times": {"this_property": ["Our DFT code, r²SCAN single point, 2 runs (6 atoms): 9 s (75 k-points) and 17 s (486 k-points) on 4 vCPUs.", "Our DFT code, r²SCAN single point with band energies, 4 runs (6 atoms, 256 k-points): from 11 s (bands at 4 k-points) to 20 s (bands at 126 k-points) on 4 vCPUs (AMD EPYC), summing to 58 s.", "Our DFT code, HSE06 single point with band energies, 6 runs (6 atoms, 72 k-points): from 50 s (bands at 3 k-points) to 77 s (bands at 6 k-points) on 16 vCPUs (AMD EPYC), summing to 6.1 min.", "Our DFT code, r²SCAN single point with band energies (6 atoms, 108 k-points, bands at 4 k-points): 6 s on 4 vCPUs (AMD EPYC).", "Our DFT code, r²SCAN DFPT permittivity and Born charges with their ground state (6 atoms, 75 k-points): 4.0 min on 4 vCPUs (AMD EPYC).", "Our DFT code, r²SCAN DFPT Γ-point phonons with their ground state (6 atoms, 75 k-points): 8.1 min on 4 vCPUs (AMD EPYC).", "pydefect, finite-size charge corrections, 11 runs: 2 s each on 4 vCPUs, summing to 22 s.", "Its runs, timed or not, include those on the perfect crystal, and the semilocal search for the defect's structures."]}}